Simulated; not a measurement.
{"formula": "BiB3O6", "space_group": "P2_1/c", "property": "Seebeck coefficient against doping and temperature", "of": {"carriers": "electrons"}, "method": {"name": "Boltzmann equation at a constant relaxation time, on HSE06's bands with spin–orbit coupling, as our own script fitted them to its levels and r²SCAN's", "program": "The DFT code and BoltzTraP2 26.3.1", "known_error": "In our only tests with gaps over 1 eV in r²SCAN, on three oxides and TiCoSb, whose gaps reach 2.2 eV, it fell short of all 14 measured coefficients, typically by a third. Our checks add no k-points between the lines that a note describes, so a value can occasionally be off by several times what they show, above all where many bands cross near an edge, as in a supercell."}, "notes": ["Each mass is that of one parabolic band with as many electrons and the same conductivity or Seebeck coefficient.", "The values without an axis are for grains of all orientations side by side. In so low a symmetry the axes are the conductivity's principal ones, which are found anew at each doping and temperature.", "While one sign of carrier conducts, the coefficient depends on how the relaxation time changes with energy, and not on its length. The second set of values has scattering in proportion to the density of states, which in doped crystals missed measurements by more, nearly always falling short, and sometimes had the wrong sign.", "The highest power factor is sought among the dopings of 10¹⁷ to 10²¹ per cm³ that give the coefficient the carriers' own sign, and leave the Fermi level within 0.5 eV of the gap.", "Doping only moves the Fermi level in the static crystal's bands, which is crude at 10²¹ per cm³. Phonon drag and polarons are left out, and whether the crystal can be so doped or so heated isn't calculated.", "The remaining notes are on the crystal's structure and ground state.", "With spin–orbit coupling a gap in r²SCAN is usually too narrow, so it needn't be nearer the real one than the gap without."], "caution": "Some of these results are doubtful; see the notes after them.", "structure": {"cell": {"a": 4.425, "b": 6.735, "c": 14.001, "beta": 95.59}, "sites": [["Bi", "4e", 0.2206, 0.2017, 0.069], ["B", "4e", 0.1216, 0.081, 0.3599], ["B", "4e", 0.1726, 0.6899, 0.7476], ["B", "4e", 0.3436, 0.7409, 0.088], ["O", "4e", 0.0635, 0.1816, 0.2672], ["O", "4e", 0.158, 0.5632, 0.0936], ["O", "4e", 0.233, 0.6187, 0.8406], ["O", "4e", 0.2338, 0.6306, 0.506], ["O", "4e", 0.3413, 0.1891, 0.4273], ["O", "4e", 0.346, 0.6393, 0.6763]], "relaxed_in": "r²SCAN", "starting_structure": "a calculated one from the Materials Project"}, "values": {"net_doping_per_cm3": [1e+18, 1e+19, 1e+20, 1e+21], "seebeck_coefficient_microvolt_per_K": {"300 K": [-753, -555, -356, -155], "600 K": [-780, -581, -382, -178], "900 K": [-792, -593, -394, -190]}, "seebeck_coefficient_with_scattering_by_density_of_states_microvolt_per_K": {"300 K": [-741, -543, -344, -147], "600 K": [-777, -579, -380, -177], "900 K": [-799, -601, -402, -200]}, "seebeck_coefficient_by_axis_microvolt_per_K": {"best conducting": {"300 K": [-767, -568, -370, -167], "600 K": [-786, -588, -389, -183], "900 K": [-794, -596, -396, -191]}, "second": {"300 K": [-730, -531, -332, -129], "600 K": [-762, -564, -365, -160], "900 K": [-774, -575, -376, -170]}, "third": {"300 K": [-753, -555, -357, -160], "600 K": [-786, -588, -389, -186], "900 K": [-813, -615, -416, -216]}}, "conductivity_over_relaxation_time_1e18_per_ohm_m_s": {"300 K": [0.0023, 0.023, 0.23, 2.0], "600 K": [0.0013, 0.013, 0.13, 1.2], "900 K": [0.00091, 0.0091, 0.09, 0.81]}, "conductivity_over_relaxation_time_by_axis_1e18_per_ohm_m_s": {"best conducting": {"300 K": [0.0038, 0.038, 0.37, 3.4], "600 K": [0.0023, 0.023, 0.23, 2.1], "900 K": [0.0016, 0.016, 0.16, 1.5]}, "second": {"300 K": [0.0022, 0.022, 0.22, 1.7], "600 K": [0.0011, 0.011, 0.1, 0.89], "900 K": [0.00068, 0.0068, 0.067, 0.59]}, "third": {"300 K": [0.00093, 0.0093, 0.091, 0.78], "600 K": [0.00054, 0.0054, 0.054, 0.49], "900 K": [0.0004, 0.004, 0.04, 0.36]}}, "fermi_level_above_the_conduction_band_bottom_eV": {"300 K": [-0.19, -0.12, -0.07, 0.0], "600 K": [-0.41, -0.29, -0.17, -0.05], "900 K": [-0.65, -0.47, -0.29, -0.1]}, "conductivity_mass_in_electron_masses": {"300 K": [12, 12, 12, 14], "600 K": [21, 22, 22, 24], "900 K": [31, 31, 31, 35]}, "seebeck_mass_in_electron_masses": {"300 K": [7.5, 7.5, 7.4, 6.4], "600 K": [4.6, 4.6, 4.5, 3.9], "900 K": [3.4, 3.4, 3.3, 2.9]}, "highest_power_factor_over_relaxation_time_1e10_W_per_m_K2_s": {"300 K": 5.1, "600 K": 3.7, "900 K": 3.0}, "doping_at_that_power_factor_per_cm3": {"300 K": 6e+20, "600 K": 8e+20, "900 K": 9e+20}, "seebeck_coefficient_at_that_power_factor_microvolt_per_K": {"300 K": -199, "600 K": -202, "900 K": -204}, "gap_of_these_bands_eV": 4.61}, "ground_state": {"method": "r²SCAN", "program": "dft", "energy_above_hull_meV_per_atom": 6, "magnetic_order": "none"}, "notes_on_the_results": {"notes": ["The electrons are so heavy that they may hop rather than move in bands, which the calculation assumes.", "The bands are r²SCAN's, corrected by a fit to HSE06's own levels at 38 k-points. Near the edges the fit misses a point that is left out of it by about 5 meV, on average.", "The bands have a gap of 4.61 eV, against a gap of 3.77 eV in r²SCAN with spin–orbit coupling.", "The sums count the calculated bands' states within 1.2 eV of the band edges, with BoltzTraP2's limit on the Fermi function's argument (fd._FD_XMAX) set to 60. For the second set, our script finds the mean squared velocity at each energy in bins of 0.005 meV, on up to eight randomly shifted k-meshes.", "BoltzTraP2 interpolated the bands from 552 k-points that symmetry leaves distinct, and misses further points near the edges by about 1 meV. The crystal's lattice planes lie up to 13.9 Å apart, so each k-point near a band edge was put on a line of 16 across the zone, at right angles to those planes. As a check, the sums were repeated with lines of half as many, and with a Fourier series that is smoother from one line to the next, each time with other random shifts. That changes the given tables of Seebeck coefficients and conductivities by 5% or less, with a coefficient's size taken as at least 86 μV/K and at most 500.", "The remaining notes are on the crystal's structure and ground state.", "The crystal lies 6 meV per atom above another structure of this formula, one from the Materials Project in space group Pca2_1.", "Without spin–orbit coupling, a wide gap in r²SCAN of an oxide of Bi is typically within about 10% of the measured edge of absorption."]}, "run_times": {"this_property": ["r²SCAN+SOC single point with band energies, 7 runs (40 atoms, 30 k-points): from 19 s (bands at 13 k-points) to 1.8 min (bands at 40 k-points) on 16 vCPUs, summing to 7.0 min.", "Gaussian-process model of a hybrid's correction to the bands, 3 runs: 2 s each on 4 vCPUs (AMD EPYC), summing to 6 s.", "HSE06+SOC single point with band energies, 5 runs (40 atoms, 18 k-points, bands at 6 k-points, light settings): 4.0 to 6.6 min each on 16 vCPUs (Intel Xeon), summing to 27 min.", "r²SCAN+SOC single point with band energies, 7 runs (40 atoms, 30 k-points): from 79 s to 4.9 min (both of those: bands at 61 k-points) on 16 vCPUs (Intel Xeon), summing to 14 min.", "BoltzTraP2, band interpolation and Boltzmann transport, 3 runs (40 atoms, 16 bands): from 20 s (280 irreducible k-points) to 27 s (552 irreducible k-points) on 4 vCPUs (AMD EPYC), summing to 71 s.", "Together these used 13 vCPU-hours."]}}